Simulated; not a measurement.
{"formula": "Cs2SeCl2F4", "space_group": "I4/mmm", "property": "band gap", "method": {"name": "HSE06, without phonons or spin–orbit coupling, but for the values that name the coupling", "program": "dft", "known_error": "In our tests on 150 semiconductors to which it gave 1 to 4 eV, HSE06 missed the measured gap by 0.3 eV on average, and was up to about 1 eV too narrow in ionic ones."}, "notes": ["Coordinates of k are in the reciprocal axes of the conventional cell."], "structure": {"cell": {"a": 6.972, "c": 8.303}, "sites": [["Cs", "4d", 0, 0.5, 0.25], ["Se", "2a", 0, 0, 0], ["Cl", "4e", 0, 0, 0.2942], ["F", "8h", 0.1964, 0.1964, 0]], "relaxed_in": "r²SCAN+rVV10", "starting_structure": "a calculated one from the Alexandria database"}, "values": {"band_gap_eV": 3.48, "gap_type": "direct", "valence_top_at": "zone-boundary point k = (0.5, 0, 0.5)", "conduction_bottom_at": "zone-boundary point k = (0.5, 0, 0.5)", "least_direct_gap_eV": 3.48, "band_gap_with_spin_orbit_eV": 3.46}, "ground_state": {"method": "r²SCAN+rVV10", "program": "dft", "energy_above_hull_meV_per_atom": 36, "band_gap_eV": 2.8, "magnetic_order": "none"}, "notes_on_the_results": {"notes": ["The valence bands are as high at a point near k = (0.05, 0.05, 0.57), to within 0.01 eV.", "The gap with spin–orbit coupling is HSE06's, less the 0.02 eV that the coupling takes from the gap in r²SCAN on this structure."]}, "run_times": {"this_property": ["HSE06 single point with band energies (9 atoms, 75 k-points, bands at 4 k-points): 22 s on 16 vCPUs (Intel Xeon).", "r²SCAN single point, 2 runs (9 atoms): 7 s (75 k-points) and 9 s (192 k-points) on 4 vCPUs (Intel Xeon).", "r²SCAN single point with band energies, 4 runs (9 atoms, 75 k-points): from 7 s (bands at 33 k-points) to 13 s (bands at 60 k-points) on 4 vCPUs (Intel Xeon), summing to 37 s.", "r²SCAN+SOC single point with band energies (9 atoms, 75 k-points, with a search for the band edges over many further k-points): 33 min on 16 vCPUs (Intel Xeon).", "Together these used 9.0 vCPU-hours.", "Of these, the runs added for a study of the band edges with spin–orbit coupling (methods run: r²SCAN, r²SCAN+SOC) used 8.9 vCPU-hours.", "A calculation may also rest on runs that weren't added for it."]}}